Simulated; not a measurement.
{"formula": "Sr2Pd3PtAs4", "space_group": "P-4m2", "property": "orbital make-up of the electronic states", "method": {"name": "r²SCAN, with Löwdin's projections of the states", "program": "our DFT code", "known_error": "In our tests on 61 crystals, our DFT code and VASP agreed within 0.05 eV on a centre and 1 point on a share nine times in ten, but another choice of orbitals often changes a share by 10 to 60% of itself, and typically moves a centre by 0.1 eV, or by 0.3 for an early metal's d and 0.7 for a metal's p."}, "notes": ["Our DFT code projects the states on free atoms' orbitals, made orthogonal by Löwdin's method, and our own script averages over energy, so counts and shares are approximate.", "A shell's centre is the mean energy of the middle 80% of its filled states, over all its element's atoms, and its marks are the means around their 10% and 90% points. Its count includes its share of the bonds, so a formally empty shell has one too.", "Energies are from the Fermi level, and states are counted down to −12 eV, or −17 for As 4s and As 4p. A shell may have gaps between its marks, so its centre is a mean and needn't be a level. Weight in a distant band can pull a mark far out, and the centre too.", "Densities of states are of both spins, and are converged to about 5%, except beside narrow peaks and in dips. Those at the Fermi level are averaged over about 0.1 eV, so beside a steep edge they take in its tail.", "The rest of the states lies in shells that aren't named, such as most elements' outer s, or in no orbital, as between the atoms. Most metals' empty p shells aren't projected on, so their neighbours' counts and shares take in part of that weight.", "The empty d shell of Sr is projected on for the shares, and not for the counts.", "The d shell of Sr is wide enough to take in part of the neighbours' states, so its weight at the Fermi level can be too high.", "These states are calculated without spin–orbit coupling, which would split Pt 5d."], "values": {"filled_shells": {"Pd 4d": {"electrons_per_atom": 9.3, "centre_eV": -3.45, "lower_mark_eV": -5.3, "upper_mark_eV": -1.6}, "Pt 5d": {"electrons_per_atom": 9.1, "centre_eV": -3.39, "lower_mark_eV": -5.3, "upper_mark_eV": -1.2}, "As 4s": {"electrons_per_atom": 1.7, "centre_eV": -11.35, "lower_mark_eV": -12.5, "upper_mark_eV": -4.7}, "As 4p": {"electrons_per_atom": 3.8, "centre_eV": -3.71, "lower_mark_eV": -5.9, "upper_mark_eV": -0.6}}, "states_at_the_fermi_level_per_eV_per_atom": 0.48, "mean_states_per_eV_per_atom_in_ranges_from_the_fermi_level": {"−1.5 to 0 eV": 0.56, "−0.3 to 0 eV": 0.52, "0 to 0.3 eV": 0.4, "0 to 1.5 eV": 0.35}, "shares_at_the_fermi_level_percent": {"As 4p": 43, "Pd 4d": 22, "Sr 4d": 14, "Pt 5d": 11, "As 4s": 4, "the rest": 6}, "states_at_the_fermi_level_per_eV_per_atom_of_its_element": {"Sr 4d": 0.35, "Pd 4d": 0.35, "Pt 5d": 0.54, "As 4s": 0.049, "As 4p": 0.52}}, "structure": {"cell": {"a": 4.479, "c": 9.974}, "sites": [["Sr", "2g", 0, 0.5, 0.252], ["Pd", "1a", 0, 0, 0], ["Pd", "2g", 0, 0.5, 0.6204], ["Pt", "1b", 0.5, 0.5, 0], ["As", "1c", 0.5, 0.5, 0.5], ["As", "1d", 0, 0, 0.5], ["As", "2g", 0, 0.5, 0.8725]], "relaxed_in": "r²SCAN", "starting_structure": "a calculated one from the Alexandria database"}, "ground_state": {"method": "r²SCAN", "program": "our DFT code", "energy_above_hull_meV_per_atom": 60, "magnetic_order": "none"}, "notes_on_the_results": {"notes": ["Within 1.5 eV of the Fermi level the density of states, per eV and atom and averaged over about 0.1 eV, is highest (0.70) at −1.05 eV. Within 1.5 eV of the Fermi level it is lowest (0.25) at the upper end of that range."]}, "run_times": {"this_property": ["Our DFT code, r²SCAN single point with density of states, 2 runs (10 atoms, 256 k-points, 1,575-point k-mesh for the density of states): 34 to 35 s each on 16 vCPUs (AMD EPYC).", "Of these, the runs added for the analysis of the shells (methods run: r²SCAN) used 9.1 vCPU-minutes.", "Of these, the runs added for the analysis of the Fermi level (methods run: r²SCAN) used 9.3 vCPU-minutes.", "A calculation may also rest on runs that weren't added for it."]}}